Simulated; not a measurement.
{"formula": "LaIrAl4", "space_group": "Cmcm", "property": "electric field gradients and quadrupole couplings", "method": {"name": "r²SCAN", "program": "dft", "known_error": "These runs use's own PAW data, which differ from the ground state's."}, "notes": ["The gradients are for atoms at rest. Vzz is the tensor's principal value of largest size. A coupling is the size of eQVzz/h, for the isotope's tabulated quadrupole moment Q (Stone, IAEA, INDC(NDS)-0833, 2021). A site's number counts its element's sites in the structure's order.", "Spin–orbit coupling is left out, which can move the gradients at and beside Ir. In our tests it moved some heavy elements' by next to nothing, and Bi's in Bi₂Se₃ by over half."], "caution": "Some of these results are doubtful; see the notes after them.", "structure": {"cell": {"a": 4.24, "b": 16.305, "c": 6.772}, "sites": [["La", "4c", 0, 0.3842, 0.25], ["Ir", "4c", 0, 0.7231, 0.25], ["Al", "4a", 0, 0, 0], ["Al", "4c", 0, 0.5754, 0.25], ["Al", "8f", 0, 0.1916, 0.055]], "relaxed_in": "r²SCAN", "starting_structure": "a calculated one from the Alexandria database"}, "values": {"sites": {"La": {"Vzz_1e21_V_per_m2": 10.0, "asymmetry": 0.34, "isotope": "139La", "quadrupole_coupling_size_MHz": 50.0, "highest_NQR_line_MHz": 10.6}, "Ir": {"Vzz_1e21_V_per_m2": 9.01, "asymmetry": 0.39, "Vzz_axis": "along c", "isotope": "191Ir", "quadrupole_coupling_size_MHz": 178, "highest_NQR_line_MHz": 91.1}, "Al1": {"Vzz_1e21_V_per_m2": 1.83, "asymmetry": 0.87, "isotope": "27Al", "quadrupole_coupling_size_MHz": 6.49, "highest_NQR_line_MHz": 1.75}, "Al2": {"Vzz_1e21_V_per_m2": -4.75, "asymmetry": 0.24, "isotope": "27Al", "quadrupole_coupling_size_MHz": 16.8, "highest_NQR_line_MHz": 4.99}, "Al3": {"Vzz_1e21_V_per_m2": 3.08, "asymmetry": 0.42, "isotope": "27Al", "quadrupole_coupling_size_MHz": 10.9, "highest_NQR_line_MHz": 3.18}}}, "ground_state": {"method": "r²SCAN", "program": "dft", "energy_above_hull_meV_per_atom": 69, "magnetic_order": "none"}, "notes_on_the_results": {"notes": ["By Löwdin's projections in the DFT code, Ir's d orbitals hold 8.23 electrons, and dxy + dx²−y² − (dxz + dyz)/2 − dz² is −0.02, with z along the axis of Vzz. These counts move charge from anions to cations, so they compare only between sites with like neighbours, and to about 0.03 electron. A positive imbalance makes Vzz more positive, but uneven p orbitals, which aren't counted, often outweigh it.", "The gradient at Ir is less sure than the known error says.", "At La, Al1, Al2 and Al3, a coarser mesh of k-points may change the gradient by up to a quarter, or by 0.04 × 10²¹ V/m² where it is small.", "Where the asymmetry is near 1, Vzz's sign and axis say little.", "The remaining notes are on the crystal's structure and ground state.", "Another structure of this formula, one built by analogy with a form of LaCoAl₄, in space group Pmma, lies 24 meV per atom below the crystal."]}, "run_times": {"this_property": ["r²SCAN single point with electric field gradients (12 atoms, 864 k-points): 26 s on 4 vCPUs (Intel Xeon).", "r²SCAN single point with electric field gradients on a coarser k-mesh as a check (12 atoms, 360 k-points): 52 s on 4 vCPUs (Intel Xeon).", "r²SCAN single point (12 atoms, 360 k-points): 32 s on 4 vCPUs (Intel Xeon).", "Together these used 7.3 vCPU-minutes."]}}